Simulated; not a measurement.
{"guest": "B", "face": "Ru(10-15)", "about": "B on the face and between the atoms under it. That bears on whether it gathers at the face of a growing film of Ru, or is buried in it. The face was cut from the crystal with a = 2.71, c = 4.28 Å. It has narrow (0001) terraces, between steps of both close-packed sorts.", "coverage": "1 B atom in the cell, or 1.0 on each nm²", "method": "Plane-wave PAW DFT in VASP 6.6.1, with its usual datasets at 450 eV. rev-vdW-DF2 made the structures, from the proposals of the learned potential PET-MAD. RPBE, BEEF-vdW and r²SCAN+rVV10 are single points on those, with all lengths scaled to each one's own lattice. The face is an ideal one, in a small cell with no other defect, and energies are electronic unless they say otherwise. The slab is Ru78, 9.6 Å thick with its lowest 21 atoms held, in a cell of 1.01 nm² by 23.3 Å. Its k-mesh is 2×3 shifted for structures and 3×4 shifted for energies, which are extrapolated from a Gaussian smearing of 0.2 eV, and have a dipole correction. The slab's runs have no spin, and each state was tested for a magnet from one start in rev-vdW-DF2. Against rev-vdW-DF2's, lengths are +0.9% in RPBE, +0.8% in BEEF-vdW, -0.3% in r²SCAN+rVV10. A depth is measured from the surface that a ball of radius 4 Å traces as it rolls over the film's nuclei. An atom is on the face where that is negative, shallow down to 2.15 Å, and deep from there to 4.3 Å.", "search": "PET-MAD relaxed 224 starts of the atom, on the face and under it, and found 31 minima that leave the other atoms on their sites. DFT relaxed the lowest few of each zone, and also started in up to three shallow holes where PET-MAD has no minimum. A zone's state is the lowest that ended there. Any structure in which whole planes of the film had slid was set aside, even if lower, since these values are for the unfaulted film. PET-MAD then tried 96 bands between near minima, and 48 pushes of the atom. A top is the highest saddle that DFT converged on the lowest route that was found between two states, and was followed down on both sides. A route may begin at any site on the face whose depth is less than −0.8 Å, since moves along the face are taken to be easier. A lower state or route may exist, and a hop this near the face needn't have the bulk's barrier. Last, as a test, each buried state with a film atom over 0.6 Å off its clean site was shaken at random, by about 0.08 Å an atom, and relaxed again. One such shake can miss an unstable state.", "known_errors": ["Our check against measurements, mostly quoted ones, had only lone atoms in pure metals, with no halogen and only two on a lattice site. It added the interstitials' zero-point energies. For the deepest H's energy against the enthalpy of solution in the bulk, in 14 cases (H), rev-vdW-DF2 was off by a mean 0.11 eV (24% of their mean size), and by 21% in the changes between them, which met our mark. The first figure is 42% in RPBE, 52% in BEEF-vdW and 23% in r²SCAN+rVV10. For the face's state against the deepest, beside the enthalpy of segregation, in 15 cases (C, S, Si and H), rev-vdW-DF2 was off by a mean 0.29 eV (23% of their mean size), and by 56% in the changes between them, which missed our mark. The first figure is 25% in RPBE, 25% in BEEF-vdW and 30% in r²SCAN+rVV10. Those on a lattice site were off by 0.70 eV (50%) and 0.75 eV (79%), against measurements that we had marked beforehand as weak.", "For the barriers against measured ones, most of which are of diffusion in the bulk and were set beside the inner hop's, in 15 cases (C, H, N and O), rev-vdW-DF2 was off by a mean 0.24 eV (18% of their mean size), and by 34% in the changes between them, which missed our mark. The first figure is 17% in RPBE, 19% in BEEF-vdW and 19% in r²SCAN+rVV10.", "In random samples, the differences between a case's states and tops moved by a mean 0.01 eV (1% of their mean size) and at most 0.10 eV, in 174 cases, with two more k-points each way in rev-vdW-DF2. Lone atoms' formation energies then moved by a mean 0.01 eV (1% of their mean size) and at most 0.14 eV, in 171 cases. The Bader charges' grid wasn't tested.", "Our DFT code, a second code with its own datasets, differed on the energies between states and tops by a mean 0.02 eV (1% of their mean size) and at most 0.14 eV, in 122 cases, and in r²SCAN+rVV10 by a mean 0.02 eV (1% of their mean size) and at most 0.15 eV, in 122 cases. It didn't repeat the formation energies.", "On lattice sites, a larger slab moved those differences in rev-vdW-DF2 by a mean 0.11 eV (13% of their mean size) and at most 0.53 eV, in 18 cases, and the formation energies by a mean 0.09 eV (5% of their mean size) and at most 0.59 eV, in 20 cases.", "Between the atoms, a larger slab moved those differences in rev-vdW-DF2 by a mean 0.08 eV (4% of their mean size) and at most 0.37 eV, in 9 cases, and the formation energies by a mean 0.05 eV (4% of their mean size) and at most 0.20 eV, in 9 cases.", "With three times the starts, on the same potential, 1 of 119 states and 1 of 15 tops were new or over 0.05 eV lower."], "states": {"on the face": {"formation_energy_eV": {"from": "BH3 less 3/2 H2, in the gas", "rev-vdW-DF2": -1.86, "RPBE": -1.59, "BEEF-vdW": -1.59, "r²SCAN+rVV10": -1.95, "range": "0.36 eV, 21% of their mean size", "signs": "agree"}, "in_rev-vdW-DF2": {"depth_Å": -1.09, "height_over_the_clean_face's_outermost_atoms_Å": -0.06, "nearest_neighbours_Å": {"Ru": [2.08, 2.08, 2.14, 2.14]}, "bader_charge_e": -0.06, "largest_move_of_a_film_atom_Å": 0.07, "strain_energy_of_the_film_without_its_guests_on_the_structures_mesh_eV": 0.1, "wavenumbers_cm-1": "369 478 509", "it_and_its_neighbours_Å": "B 0.00 0.00 -0.06; Ru -0.50 -1.46 -1.46; Ru -0.80 1.32 -1.46; Ru 1.78 -1.19 -0.09; Ru 1.48 1.54 -0.09"}}, "shallow": {"formation_energy_eV": {"from": "BH3 less 3/2 H2, in the gas", "rev-vdW-DF2": -0.89, "RPBE": -0.69, "BEEF-vdW": -0.72, "r²SCAN+rVV10": -0.9, "range": "0.21 eV, 26% of their mean size", "signs": "agree"}, "energy_over_that_on_the_face_eV": {"rev-vdW-DF2": 0.97, "RPBE": 0.91, "BEEF-vdW": 0.86, "r²SCAN+rVV10": 1.05, "range": "0.19 eV, 20% of their mean size", "signs": "agree"}, "in_rev-vdW-DF2": {"depth_Å": 1.13, "height_over_the_clean_face's_outermost_atoms_Å": -2.18, "nearest_neighbours_Å": {"Ru": [1.97, 2.1, 2.12, 2.23, 2.23]}, "bader_charge_e": 0.15, "largest_move_of_a_film_atom_Å": 1.05, "strain_energy_of_the_film_without_its_guests_on_the_structures_mesh_eV": 1.67, "wavenumbers_cm-1": "363 430 681", "it_and_its_neighbours_Å": "B 0.00 0.00 -2.18; Ru -0.27 1.02 -0.52; Ru 0.57 0.65 -4.10; Ru -1.54 -0.96 -3.27; Ru 2.17 -0.53 -2.27; Ru 0.09 -2.09 -1.39"}}, "deep": {"formation_energy_eV": {"from": "BH3 less 3/2 H2, in the gas", "rev-vdW-DF2": -0.1, "RPBE": 0.01, "BEEF-vdW": -0.06, "r²SCAN+rVV10": -0.05, "range": "0.11 eV, of values near zero", "signs": "too near zero to tell"}, "energy_over_that_on_the_face_eV": {"rev-vdW-DF2": 1.75, "RPBE": 1.6, "BEEF-vdW": 1.53, "r²SCAN+rVV10": 1.9, "range": "0.37 eV, 22% of their mean size", "signs": "agree"}, "in_rev-vdW-DF2": {"depth_Å": 3.97, "height_over_the_clean_face's_outermost_atoms_Å": -5.09, "nearest_neighbours_Å": {"Ru": [2.02, 2.02, 2.03, 2.03, 2.05, 2.05]}, "bader_charge_e": -0.04, "largest_move_of_a_film_atom_Å": 0.17, "strain_energy_of_the_film_without_its_guests_on_the_structures_mesh_eV": 0.9, "wavenumbers_cm-1": "637 690 695", "it_and_its_neighbours_Å": "B 0.00 0.00 -5.09; Ru -0.57 1.40 -3.75; Ru -0.25 -1.49 -3.75; Ru -1.95 -0.21 -5.62; Ru 1.97 0.21 -4.65; Ru 0.56 -1.39 -6.48; Ru 0.25 1.48 -6.48"}}}, "barriers": {"rates": "By transition-state theory for one atom, at kT/h over the highest in free energy of the top and the two states, with no tunnelling or count of equivalent paths. Only that atom vibrates, harmonically and as in rev-vdW-DF2, with modes under 50 cm⁻¹ raised to that. At a top it has the two modes across its own motion.", "°C": [200, 300, 400], "from the face to the shallow state": {"route": "PET-MAD's route has 2 saddles, of which DFT tried the highest 2. DFT tried the tops of 2 routes.", "inward": {"barrier_eV": {"rev-vdW-DF2": 1.8, "RPBE": 1.65, "BEEF-vdW": 1.7, "r²SCAN+rVV10": 1.81, "range": "0.16 eV, 9% of their mean size"}, "rev-vdW-DF2_zero_point_change_to_the_top_eV": -0.02, "rev-vdW-DF2_prefactor_at_300_°C_per_s": "8.8e+12", "log10_rate_constant_per_s": {"rev-vdW-DF2": [-6.0, -2.7, -0.3], "RPBE": [-4.4, -1.3, 0.8], "BEEF-vdW": [-5.0, -1.8, 0.4], "r²SCAN+rVV10": [-6.1, -2.7, -0.4], "range": [1.7, 1.4, 1.2]}}, "outward": {"barrier_eV": {"rev-vdW-DF2": 0.83, "RPBE": 0.74, "BEEF-vdW": 0.84, "r²SCAN+rVV10": 0.76, "range": "0.10 eV, 13% of their mean size"}, "rev-vdW-DF2_zero_point_change_to_the_top_eV": -0.03, "rev-vdW-DF2_prefactor_at_300_°C_per_s": "9.4e+12", "log10_rate_constant_per_s": {"rev-vdW-DF2": [4.4, 6.0, 7.0], "RPBE": [5.4, 6.7, 7.7], "BEEF-vdW": [4.3, 5.9, 7.0], "r²SCAN+rVV10": [5.2, 6.6, 7.6], "range": [1.1, 0.8, 0.7]}}, "top_in_rev-vdW-DF2": {"depth_Å": -0.46, "height_over_the_clean_face's_outermost_atoms_Å": -0.51, "nearest_neighbours_Å": {"Ru": [2.02, 2.03, 2.19, 2.35, 2.4]}, "bader_charge_e": 0.02, "largest_move_of_a_film_atom_Å": 1.49, "strain_energy_of_the_film_without_its_guests_on_the_structures_mesh_eV": 2.43, "wavenumbers_cm-1": "278 682", "it_and_its_neighbours_Å": "B 0.00 0.00 -0.51; Ru -0.81 1.83 -0.19; Ru -0.40 -1.69 -1.55; Ru 1.69 1.31 -0.03; Ru 1.85 -1.39 -0.11; Ru 1.63 -0.04 -2.27"}, "minima_on_its_two_sides_in_rev-vdW-DF2": {"outer": {"is": "on the face", "depth_Å": -1.09, "eV_against_the_top_on_the_structures_mesh": -1.86}, "inner": {"is": "with one of the film's atoms moved by over 1.5 Å", "depth_Å": -0.23, "eV_against_the_top_on_the_structures_mesh": -0.13}}}, "from the shallow state to the deep state": {"route": "PET-MAD's route has 8 saddles, of which DFT tried the highest 1. DFT tried the tops of 2 routes.", "inward": {"no_single_barrier_or_rate": "In rev-vdW-DF2 on the structures' mesh, the route passes a minimum 1.03 eV under this state, at a depth of -1.1 Å, from which it has to climb 3.38 eV. That minimum would hold the atom, and the top's height wouldn't give the time that this way takes.", "top_over_this_state_eV": {"rev-vdW-DF2": 2.36, "RPBE": 2.22, "BEEF-vdW": 2.19, "r²SCAN+rVV10": 2.48, "range": "0.29 eV, 13% of their mean size"}}, "outward": {"no_single_barrier_or_rate": "In rev-vdW-DF2 on the structures' mesh, the route passes a minimum 1.76 eV under this state, at a depth of -1.1 Å, from which it has to climb 1.86 eV. That minimum would hold the atom, and the top's height wouldn't give the time that this way takes.", "top_over_this_state_eV": {"rev-vdW-DF2": 1.57, "RPBE": 1.53, "BEEF-vdW": 1.53, "r²SCAN+rVV10": 1.63, "range": "0.10 eV, 6% of their mean size"}}, "top_in_rev-vdW-DF2": {"depth_Å": 3.11, "height_over_the_clean_face's_outermost_atoms_Å": -4.12, "nearest_neighbours_Å": {"Ru": [1.88, 1.89, 1.89]}, "bader_charge_e": 0.62, "largest_move_of_a_film_atom_Å": 0.34, "strain_energy_of_the_film_without_its_guests_on_the_structures_mesh_eV": 2.16, "wavenumbers_cm-1": "785 855", "it_and_its_neighbours_Å": "B 0.00 0.00 -4.12; Ru 1.75 0.19 -4.77; Ru -1.13 1.48 -3.78; Ru -0.78 -1.69 -3.78"}, "minima_on_its_two_sides_in_rev-vdW-DF2": {"outer": {"is": "shallow", "depth_Å": 1.99, "eV_against_the_top_on_the_structures_mesh": -1.79}, "inner": {"is": "deep", "depth_Å": 3.97, "eV_against_the_top_on_the_structures_mesh": -1.62}}}}, "run_times": ["rev-vdW-DF2 single points on a crystal at several volumes in VASP (2 atoms): 370 s on 16 vCPUs (AMD EPYC).", "RPBE single points on a crystal at several volumes in VASP (2 atoms): 45 s on 16 vCPUs (AMD EPYC).", "BEEF-vdW single points on a crystal at several volumes in VASP (2 atoms): 384 s on 16 vCPUs (AMD EPYC).", "r²SCAN+rVV10 single points on a crystal at several volumes in VASP (2 atoms): 132 s on 16 vCPUs (AMD EPYC).", "a search with the learned potential PET-MAD, 6 runs (78 to 79 atoms): 24 to 6,504 s each on 16 vCPUs (AMD EPYC, Intel Xeon).", "rev-vdW-DF2 relaxation of a slab in VASP, with the learned potential PET-MAD choosing the steps, 16 runs (78 to 79 atoms): 961 to 2,874 s each on 16 vCPUs (AMD EPYC, Intel Xeon).", "rev-vdW-DF2 single point on a slab in VASP, with Bader's charges by critic2, 8 runs (78 to 79 atoms): 1,188 to 2,018 s each on 16 vCPUs (AMD EPYC, Intel Xeon).", "RPBE, BEEF-vdW and r²SCAN+rVV10 single points on a slab in VASP, 6 runs (78 to 79 atoms): 6,610 to 9,181 s each on 16 vCPUs (AMD EPYC, Intel Xeon).", "rev-vdW-DF2 test for spin in VASP (78 atoms): 2,540 s on 16 vCPUs (AMD EPYC).", "rev-vdW-DF2 test for spin, force constants of a guest, and single point without it in VASP, 5 runs (79 atoms): 4,928 to 18,946 s each on 16 vCPUs (AMD EPYC, Intel Xeon).", "rev-vdW-DF2 search for a saddle in VASP, with the learned potential PET-MAD choosing the steps, 5 runs (79 atoms): 2,488 to 4,783 s each on 16 vCPUs (AMD EPYC, Intel Xeon).", "rev-vdW-DF2 relaxations from a saddle's two sides in VASP, with the learned potential PET-MAD choosing the steps, 2 runs (79 atoms): 5,033 to 9,980 s each on 16 vCPUs (AMD EPYC).", "rev-vdW-DF2 relaxation of a molecule, and its single points in four functionals, in VASP, 2 runs (2 to 4 atoms): 132 to 462 s each on 16 vCPUs (AMD EPYC)."]}